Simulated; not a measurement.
{"formula": "Fe3Pt", "space_group": "Pm-3m", "property": "relaxed structure and ground state", "method": {"name": "PBEsol", "program": "dft", "in_general": "The crystal is relaxed with density functional theory in a plane-wave PAW code, using PBEsol, a GGA functional, with spin. DFT starts from a learned potential's guess (PET-MAD or PET-OMat) where that lies near the starting structure, and from the starting structure too where the guess goes far. A few collinear magnetic orders are tried wherever a moment survives, and the relaxation keeps the starting symmetry unless such an order lowers it. All this is at 0 K, for perfectly ordered crystals, without zero-point energy, spin–orbit coupling, a Hubbard U or long-range dispersion forces."}, "structure": {"cell": {"a": 3.63}, "sites": [["Fe", "3c", 0, 0.5, 0.5], ["Pt", "1a", 0, 0, 0]], "relaxed_in": "PBEsol", "starting_structure": "a measured one from the Crystallography Open Database", "before_relaxation": {"space_group": "Pm-3m", "cell": {"a": 3.73}, "sites": [["Fe", "3c", 0, 0.5, 0.5], ["Pt", "1a", 0, 0, 0]]}}, "values": {"volume_Å3_per_atom": 11.96, "density_g_per_cm3": 12.59, "formation_energy_eV_per_atom": -0.013, "band_gap_eV": 0.0, "magnetic_order": "antiferromagnetic", "net_spin_moment_μB_per_formula_unit": 0.0, "largest_atomic_spin_moment_μB": 2.16}, "measured": ["Measured at an unlisted temperature: a = 3.730 Å (Buschow et al., Journal of Magnetism and Magnetic Materials 38, 1, 1983; COD 1523353). The relaxed volume is 7.8% smaller."], "notes_on_the_results": {"notes": ["Relaxed Fe₃Pt: space group Pm-3m, 4 atoms in the primitive cell, 11.96 Å³ per atom, 12.59 g/cm³", "Neighbours: Fe has 8 Fe at 2.57 Å and 4 Pt at 2.57 Å [cuboctahedron]. Pt has 12 Fe at 2.57 Å [cuboctahedron]. The shortest Pt–Pt distance is 3.63 Å.", "Formation energy: −0.013 eV per atom, from hcp Fe (space group P6_3/mmc, antiferromagnetic in PBEsol, unlike the real metal; PBEsol puts this form 37 meV per atom lower than bcc Fe) and fcc Pt (space group Fm-3m).", "Magnetism: undecided, since the lowest states are too close to rank with confidence. One has a net moment of 8.1 μB per formula unit, and the results here are for another, which is antiferromagnetic, with no net moment. Spins are opposed in 1/3 of the Fe–Fe pairs at 2.57 Å and in 1/3 at 3.63 Å. The spins form (100) layers 1.8 Å apart, two up and two down. The moments within atomic spheres, whose radii are about 0.4 of each atom's shortest bond and so grow with it, are Fe ±2.16, Pt ±0.04 μB.", "This is the lowest state found from nine collinear starts. On the structure relaxed from parallel spins, rougher runs with fewer k-points give the states these energies in meV per Fe, by the share of Fe–Fe pairs that are opposed: parallel, 0; this order (1/3 at 2.59 Å and 1/3 at 3.67 Å), +5.5; 2/3 at 2.59 Å and 1/3 at 3.67 Å, +30; 1/4 at 2.59 Å and half at 3.67 Å, +35. With each relaxed and with the full k-points, this state lies 3.5 meV per Fe below parallel spins. The list leaves out further states, from +36 up.", "This order strains the crystal by up to 0.6% and shifts atoms by up to 0.01 Å, which is averaged out in the structure above.", "Band gap (PBEsol): none, so it is a metal. The density of states at the Fermi level, averaged over about 0.1 eV, is 1.40 per eV per atom."]}, "run_times": {"this_calculation": ["PBEsol single point, 12 runs: from 6 s (4 atoms, 256 k-points, spin-polarised) to 39 s (8 atoms, 432 k-points, spin-polarised, light settings) on 4 vCPUs (Intel Xeon), summing to 2.9 min.", "PBEsol single point (8 atoms, 2,744 k-points, spin-polarised): 18 s on 16 vCPUs (Intel Xeon).", "PBEsol relaxation, 4 runs: from 10 s (4 atoms, 686 k-points, spin-polarised, 5 steps) to 70 s (8 atoms, 384 k-points, spin-polarised, 6 steps) on 4 vCPUs (Intel Xeon), summing to 2.0 min.", "PBEsol relaxation, 2 runs (spin-polarised): 10 s (4 atoms, 5,488 k-points, 5 steps) and 16 s (8 atoms, 350 k-points, 8 steps) on 16 vCPUs.", "PBEsol single point (4 atoms, 686 k-points, spin-polarised, light settings): 8 s on 4 vCPUs (Intel Xeon).", "PBEsol single point with band energies (8 atoms, 2,744 k-points, bands at 214 k-points, spin-polarised): 29 s on 16 vCPUs (Intel Xeon).", "Together these used 40 vCPU-minutes."]}}